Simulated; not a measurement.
{"formula": "AgFeSe2", "space_group": "I-42d", "property": "relaxed structure and ground state", "method": {"name": "rev-vdW-DF2", "program": "VASP 6.6.1", "in_general": "The crystal is relaxed with density functional theory in VASP, a plane-wave PAW code, using rev-vdW-DF2, a nonlocal van der Waals functional, with spin. DFT starts from a learned potential's guess (PET-MAD or PET-OMat) where that lies near the starting structure, and from the starting structure too where the guess goes far. A few collinear magnetic orders are tried wherever a moment survives, and the relaxation keeps the starting symmetry unless such an order lowers it. All this is at 0 K, for perfectly ordered crystals, without zero-point energy, spin–orbit coupling or a Hubbard U. VASP gives the energies, forces and stresses, and our own optimiser moves the atoms and the cell, with the stress corrected for the finite cutoff.", "caveats": ["This functional's exchange is a GGA's, which makes a magnetic insulator's gap far too narrow, or closes it. In our test rev-vdW-DF2 gave NiCl₂ 1.0 eV, where HSE06 gave 4.2.", "The ground state's runs didn't search the filling of the open d or f shell, so a state of lower energy, perhaps with a gap, may have been missed."]}, "notes": ["This functional's exchange is a GGA's, which makes a magnetic insulator's gap far too narrow, or closes it. In our test rev-vdW-DF2 gave NiCl₂ 1.0 eV, where HSE06 gave 4.2."], "structure": {"cell": {"a": 5.879, "c": 10.88}, "sites": [["Ag", "4a", 0, 0, 0], ["Fe", "4b", 0, 0, 0.5], ["Se", "8d", 0.2915, 0.25, 0.125]], "relaxed_in": "rev-vdW-DF2", "starting_structure": "a calculated one from the Alexandria database", "before_relaxation": {"space_group": "I-42d", "cell": {"a": 5.92, "c": 11.084}, "sites": [["Ag", "4a", 0, 0, 0], ["Fe", "4b", 0, 0, 0.5], ["Se", "8d", 0.2869, 0.25, 0.125]]}}, "values": {"volume_Å3_per_atom": 23.51, "density_g_per_cm3": 5.68, "formation_energy_eV_per_atom": -0.125, "band_gap_eV": 0.0, "magnetic_order": "antiferromagnetic", "net_spin_moment_μB_per_formula_unit": 0.0, "largest_atomic_spin_moment_μB": 3.02}, "notes_on_the_results": {"notes": ["Relaxed AgFeSe₂: space group I-42d, 8 atoms in the primitive cell, 23.51 Å³ per atom, 5.68 g/cm³", "Neighbours: Ag has 4 Se at 2.64 Å [AgSe₄ tetrahedron, angles 105 to 118°]. Fe has 4 Se at 2.35 Å [FeSe₄ tetrahedron]. Se has 2 Fe at 2.35 Å (117° apart) and 2 Ag at 2.64 Å.", "Formation energy: −0.125 eV per atom, from fcc Ag (space group Fm-3m), ferromagnetic bcc Fe (space group Im-3m) and trigonal Se (space group P3_121).", "Magnetism: antiferromagnetic, with no net moment. Spins are opposed in all of the Fe–Fe pairs at 4.01 Å. The spins form alternating (001) layers, 2.7 Å apart. The moments within atomic spheres, whose radii are about 0.4 of each atom's shortest bond and so grow with it, are Fe ±3.02 μB.", "This is the lowest state found from 11 collinear starts. On the structure relaxed from parallel spins, rougher runs with fewer k-points give the states these energies in meV per Fe, by the share of Fe–Fe pairs that are opposed: this order (all at 3.99 Å and none at 5.86 Å), −415; 3/4 at 3.99 Å and half at 5.86 Å, −335; half at 3.99 Å and all at 5.86 Å, −222; half at 3.99 Å and none at 5.86 Å, −206; parallel, 0. With each relaxed and with the full k-points, this state lies 417 meV per Fe below parallel spins. The list leaves out further states, from −97 up.", "Band gap (rev-vdW-DF2): none, or under 0.05 eV, as the valence and conduction bands touch or nearly do. They are at most 0.02 eV apart, and the search goes no further. The density of states at the Fermi level, averaged over about 0.1 eV, is 0.05 per eV per atom."]}, "run_times": {"this_calculation": ["The learned potential PET-OMat, first guess at the structure, which DFT may not use (8 atoms): 9 s on 4 vCPUs (AMD EPYC).", "VASP, rev-vdW-DF2 single point, 12 runs (8 atoms): from 44 s (147 k-points, light settings) to 3.2 min (245 k-points, spin-polarised) on 16 vCPUs, summing to 21 min.", "VASP, rev-vdW-DF2 single point, 4 runs (16 atoms, 64 k-points, spin-polarised, light settings): 3.2 to 5.1 min each on 32 vCPUs, summing to 16 min.", "The learned potential PET-OMat, finite-difference Hessian to precondition DFT's relaxation, 2 runs (8 atoms): 8 to 9 s each on 4 vCPUs (AMD EPYC).", "VASP, rev-vdW-DF2 relaxation, 2 runs (8 atoms, spin-polarised): 6.1 min (75 k-points, 5 steps) and 13 min (5×5×5 k-mesh, 8 steps) on 16 vCPUs (Intel Xeon).", "VASP, rev-vdW-DF2 single point with band energies (8 atoms, 5×5×5 k-mesh, bands at 369 k-points, spin-polarised): 14 min on 16 vCPUs (Intel Xeon).", "Together these used 23 vCPU-hours."]}}